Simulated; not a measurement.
{"material": "amorphous SiO₂/largely crystalline HfO₂ with an oxide layer of 75% Ti and 25% In", "family": "dipole layers between amorphous silica and largely crystalline hafnia", "design": {"dopant": "In", "codopant": "Ti", "share": 75}, "added_cations_1e14_per_cm2": {"In": 1.81, "Ti": 5.44}, "method": "Learned potentials made this structure. NEP89 quenched the two films, and PET-MAD relaxed them, and then, with every mass set to 25 u, melted the middle of the stack at 5000 K, held it at 3200 K for 4.5 ps, cooled it to 1400 K in 9 ps and then to 100 K, and relaxed it. r²SCAN at 500 eV (PAW, Γ point, dipole correction) then relaxed it for up to 12 steps, towards 0.12 eV/Å. Atoms tagged 0 stayed where the potentials put them, and those tagged 2 moved as one body. The undoped stacks' and crystalline oxides' values were calculated beforehand in the DFT code, with the same PAW files. A threshold shift is the vacuum step of a blank, which is the same stack with a layer of HfO₂, less this stack's.", "check_against_measurements": "This method missed its check: for six elements, differences between mean shifts were 0.32 V off, where 0.25 was allowed and predicting no change gives 0.44. That supports a large change's direction, and not its size. The other quantities are unchecked. No measured shift was compared for In. Measured with Ti alone, in other stacks: about +0.25 V for 1 nm of its oxide (Maeng et al., Applied Physics Letters 96, 082905, 2010).", "limits": "There is no silicon channel, gate metal or fixed charge, and the layer was put at the interface by hand. The potentials have no explicit long-range electrostatics. PET-MAD's energies favour large dipoles more than r²SCAN's do, so it probably exaggerates differences between layers. The slab's free faces can set its gap. The melt's height is fixed by an assumed volume for each oxide, which the added thickness mostly repeats.", "note": "This is one small glass. Its step scatters from glass to glass by 0.6 to 1.2 V, depending on the layer, so only the mean of many is a prediction. A state's shares are as the DFT code divides it among the atoms, and another division would give other shares.", "zero_of_the_shifts": "The blank only adds HfO₂ to HfO₂, which should shift nothing, yet its vacuum step lies 0.26 ± 0.05 V from that of the stack with no layer, for an unknown cause. So the zero of these shifts is unsure by about that much, and those from the blank were mostly more negative than the measured ones. This layer's mean shift is negative from the blank and positive from the stack with no layer, so the calculation doesn't show which way it moves a threshold.", "threshold_shift_of_all_cells_V": {"mean": -0.133, "standard_error": 0.06, "cells": 127, "mean_from_the_stack_with_no_layer": 0.128}, "r2SCAN": {"vacuum_step_hafnia_less_silica_eV": -1.484, "slab_gap_eV": 3.129, "highest_filled_state_shares": {"O": 0.94, "Si": 0.0, "Hf": 0.05, "Ti": 0.01, "In": 0.0}, "lowest_empty_state_shares": {"O": 0.21, "Si": 0.0, "Hf": 0.04, "Ti": 0.7, "In": 0.05}, "threshold_shift_V": -0.421, "largest_force_left_eV_per_angstrom": 0.155, "dopants": {"In": {"effective_coordination_number": 5.3, "oxygen_bond_angstrom": 2.191, "share_of_its_oxygens_on_Si": 0.27, "share_of_its_oxygens_on_Hf": 0.73}, "Ti": {"effective_coordination_number": 4.43, "oxygen_bond_angstrom": 1.881, "share_of_its_oxygens_on_Si": 0.12, "share_of_its_oxygens_on_Hf": 0.79}}, "Si_O_Si_bridges": 44, "oxygens_on_one_Si": 8, "O_O_bonds": 0}, "structure_from_the_learned_potentials": {"cell_angstrom": [10.5, 10.5, 29.0], "elements": "O O O O O Si O Si O O O O Si O Si O Si O Si O O O O Si O Si Si Si O Si O O O Si O Si Si O Si Si O O Si O O Si O Si O O O O O O O Si Si O O O O Si O O O O O O Si O O Si O Hf O O O O Hf Hf O O Hf O O Hf O O Hf O Hf O O O O O Hf O Hf O O O O O O O Hf O O O Hf Hf Hf O O Hf O Hf Hf O O O Hf Hf Hf O O O O O O Hf Hf Hf O O Hf O O O O O O Hf O O O Ti O O Ti O Ti Ti O In Ti O O In O O O Ti O O O", "tags": "00010111010101100110000000010110111000000010110111001100010111111011110112222121121122112121222212112222122121122112121222111122211211121111121211111111111111111111111", "positions_angstrom": [[1.98, 3.914, 7.979], [7.871, 2.614, 8.097], [5.545, 5.747, 6.601], [5.356, 7.778, 10.453], [4.013, 0.08, 6.021], [10.094, 4.257, 16.79], [6.038, 4.441, 10.543], [0.877, 5.64, 11.644], [9.98, 6.447, 5.219], [2.694, 7.026, 14.476], [4.756, 4.007, 8.368], [5.726, 1.31, 10.727], [0.583, 4.335, 8.708], [6.965, 9.646, 10.105], [2.216, 8.405, 11.642], [0.914, 9.46, 8.958], [7.845, 2.907, 6.482], [3.803, 5.712, 10.293], [2.125, 10.363, 9.52], [8.814, 4.104, 5.96], [8.344, 1.584, 5.646], [6.611, 7.559, 8.278], [1.002, 4.284, 5.565], [5.262, 9.753, 6.637], [1.362, 9.98, 6.444], [8.335, 0.04, 6.169], [10.143, 5.045, 6.059], [2.021, 0.718, 12.226], [5.351, 8.254, 6.013], [8.917, 3.96, 12.309], [1.755, 9.643, 12.577], [2.798, 0.661, 8.272], [1.905, 5.032, 12.729], [7.168, 0.542, 10.937], [9.983, 2.873, 17.69], [9.176, 7.733, 5.857], [5.084, 4.227, 6.799], [10.095, 8.07, 7.154], [2.203, 3.553, 6.391], [0.196, 9.522, 7.51], [6.27, 3.27, 6.231], [4.989, 9.603, 8.224], [4.616, 2.09, 11.609], [9.394, 0.018, 7.424], [8.448, 1.173, 10.139], [4.525, 4.315, 9.89], [2.123, 1.965, 6.086], [6.043, 4.51, 12.158], [9.919, 5.229, 12.292], [7.485, 4.713, 12.913], [6.756, 10.362, 6.508], [8.835, 9.25, 5.24], [3.546, 9.665, 15.504], [3.599, 1.128, 12.401], [10.26, 2.956, 8.881], [2.582, 0.539, 6.673], [6.294, 7.138, 6.73], [2.879, 9.163, 10.32], [7.734, 7.048, 6.05], [3.496, 7.633, 12.204], [8.587, 3.617, 10.744], [4.502, 6.764, 11.344], [9.078, 2.767, 13.361], [1.055, 7.271, 11.465], [1.674, 0.94, 10.642], [10.331, 5.324, 7.662], [3.785, 3.067, 10.606], [0.885, 5.016, 10.136], [8.781, 2.593, 9.462], [5.407, 3.097, 12.654], [3.7, 4.014, 5.982], [5.951, 8.694, 9.268], [6.524, 2.94, 15.12], [1.786, 7.299, 22.253], [5.284, 0.616, 23.781], [0.036, 0.93, 21.955], [5.282, 3.423, 23.719], [5.095, 7.605, 16.343], [8.787, 2.049, 22.248], [5.308, 6.527, 18.144], [6.774, 5.237, 18.907], [1.784, 0.617, 23.776], [3.428, 3.382, 19.622], [10.128, 7.76, 18.052], [5.287, 8.676, 23.727], [5.287, 7.3, 22.258], [1.676, 8.572, 16.758], [1.717, 10.02, 19.95], [3.537, 9.965, 23.352], [1.644, 7.517, 20.088], [0.037, 9.967, 23.351], [1.608, 1.856, 15.918], [3.535, 0.931, 21.961], [8.786, 5.864, 23.778], [5.281, 5.863, 23.781], [7.04, 8.708, 21.776], [2.262, 0.097, 16.614], [0.035, 6.183, 21.959], [2.211, 5.094, 14.729], [5.403, 7.589, 20.032], [1.784, 5.863, 23.774], [3.535, 6.184, 21.958], [1.782, 3.424, 23.714], [7.035, 6.184, 21.966], [0.481, 10.233, 15.183], [3.529, 3.453, 21.764], [0.033, 4.712, 23.343], [6.336, 10.062, 17.832], [0.035, 8.704, 21.773], [1.771, 4.684, 19.863], [0.089, 3.501, 19.65], [3.532, 4.713, 23.345], [5.284, 2.049, 22.252], [8.894, 2.268, 20.132], [5.302, 10.282, 20.052], [7.037, 9.966, 23.357], [8.966, 4.752, 19.86], [1.784, 2.048, 22.245], [6.991, 8.976, 19.624], [1.789, 8.674, 23.722], [8.784, 3.425, 23.717], [0.03, 3.454, 21.76], [2.058, 6.208, 18.572], [6.737, 8.824, 16.023], [0.018, 9.067, 19.667], [5.673, 5.069, 16.53], [7.034, 3.458, 21.766], [7.036, 0.934, 21.967], [8.787, 8.676, 23.73], [2.496, 5.93, 16.638], [5.291, 2.473, 20.095], [7.034, 4.714, 23.35], [7.254, 3.448, 19.685], [3.454, 9.173, 19.72], [8.686, 7.572, 20.155], [8.79, 0.617, 23.778], [8.687, 6.27, 18.573], [1.785, 2.254, 20.025], [3.924, 5.195, 18.872], [7.163, 7.62, 17.976], [0.427, 4.255, 15.425], [3.544, 8.707, 21.771], [8.642, 5.01, 16.654], [8.787, 7.303, 22.258], [1.079, 1.611, 13.156], [0.237, 10.398, 17.803], [8.706, 10.091, 19.436], [5.337, 0.948, 18.556], [6.988, 2.073, 18.178], [4.312, 2.603, 17.721], [10.325, 9.068, 16.585], [7.442, 0.652, 12.531], [7.497, 1.469, 14.28], [5.02, 3.433, 16.148], [3.7, 3.826, 15.026], [8.741, 0.969, 17.698], [3.238, 7.85, 15.938], [3.53, 7.726, 18.289], [8.953, 1.478, 15.528], [7.254, 5.328, 15.104], [5.261, 5.88, 12.511], [0.19, 5.206, 18.019], [6.643, 0.081, 14.99], [0.252, 1.538, 14.784], [8.587, 9.495, 16.523], [3.616, 0.161, 18.181], [7.502, 7.324, 15.002]]}, "structure_after_r2SCAN": {"cell_angstrom": [10.5, 10.5, 29.0], "elements": "O O O O O Si O Si O O O O Si O Si O Si O Si O O O O Si O Si Si Si O Si O O O Si O Si Si O Si Si O O Si O O Si O Si O O O O O O O Si Si O O O O Si O O O O O O Si O O Si O Hf O O O O Hf Hf O O Hf O O Hf O O Hf O Hf O O O O O Hf O Hf O O O O O O O Hf O O O Hf Hf Hf O O Hf O Hf Hf O O O Hf Hf Hf O O O O O O Hf Hf Hf O O Hf O O O O O O Hf O O O Ti O O Ti O Ti Ti O In Ti O O In O O O Ti O O O", "tags": "00010111010101100110000000010110111000000010110111001100010111111011110112222121121122112121222212112222122121122112121222111122211211121111121211111111111111111111111", "positions_angstrom": [[1.98, 3.914, 7.979], [7.871, 2.614, 8.097], [5.545, 5.747, 6.601], [5.403, 7.783, 10.49], [4.013, 0.08, 6.021], [9.671, 4.702, 16.532], [6.02, 4.504, 10.483], [0.857, 5.802, 11.523], [9.98, 6.447, 5.219], [2.008, 7.422, 14.27], [4.756, 4.007, 8.368], [5.693, 1.302, 10.582], [0.583, 4.335, 8.708], [6.99, 9.657, 10.08], [2.263, 8.479, 11.644], [0.914, 9.46, 8.958], [7.845, 2.907, 6.482], [3.789, 5.778, 10.264], [2.13, 10.364, 9.509], [8.814, 4.104, 5.96], [8.344, 1.584, 5.646], [6.611, 7.559, 8.278], [1.002, 4.284, 5.565], [5.262, 9.753, 6.637], [1.362, 9.98, 6.444], [8.335, 0.04, 6.169], [10.143, 5.045, 6.059], [2.026, 0.792, 12.179], [5.351, 8.254, 6.013], [8.939, 4.172, 12.166], [1.775, 9.723, 12.545], [2.798, 0.661, 8.272], [1.857, 5.192, 12.611], [7.145, 0.574, 10.881], [9.5, 3.309, 17.399], [9.176, 7.733, 5.857], [5.084, 4.227, 6.799], [10.095, 8.07, 7.154], [2.203, 3.553, 6.391], [0.196, 9.522, 7.51], [6.27, 3.27, 6.231], [4.989, 9.603, 8.224], [4.633, 2.078, 11.518], [9.394, 0.018, 7.424], [8.452, 1.225, 10.156], [4.498, 4.375, 9.866], [2.123, 1.965, 6.086], [6.071, 4.503, 12.084], [9.862, 5.49, 12.119], [7.498, 4.825, 12.783], [6.756, 10.362, 6.508], [8.835, 9.25, 5.24], [2.96, 10.099, 15.259], [3.621, 1.164, 12.356], [10.26, 2.956, 8.881], [2.582, 0.539, 6.673], [6.294, 7.138, 6.73], [2.939, 9.207, 10.315], [7.734, 7.048, 6.05], [3.526, 7.672, 12.237], [8.563, 3.735, 10.641], [4.502, 6.785, 11.351], [9.223, 2.971, 13.168], [1.087, 7.407, 11.322], [1.688, 0.974, 10.592], [10.331, 5.324, 7.662], [3.789, 3.146, 10.641], [0.908, 5.071, 10.082], [8.778, 2.627, 9.447], [5.579, 3.002, 12.552], [3.7, 4.014, 5.982], [5.958, 8.696, 9.269], [6.247, 3.463, 14.966], [1.327, 7.705, 21.963], [4.825, 1.022, 23.491], [-0.423, 1.335, 21.664], [4.824, 3.829, 23.429], [4.567, 8.047, 16.052], [8.328, 2.455, 21.958], [4.811, 6.923, 17.853], [6.311, 5.648, 18.639], [1.325, 1.022, 23.486], [2.975, 3.785, 19.355], [9.611, 8.14, 17.742], [4.829, 9.082, 23.437], [4.828, 7.706, 21.968], [1.19, 8.945, 16.613], [1.242, 10.408, 19.58], [3.078, 10.37, 23.062], [1.159, 7.911, 19.813], [-0.421, 10.372, 23.06], [1.0, 2.201, 15.685], [3.077, 1.336, 21.671], [8.328, 6.27, 23.488], [4.822, 6.268, 23.491], [6.581, 9.114, 21.486], [1.722, 0.495, 16.454], [-0.423, 6.588, 21.669], [1.872, 5.428, 14.604], [4.952, 8.003, 19.76], [1.326, 6.268, 23.484], [3.077, 6.589, 21.668], [1.323, 3.829, 23.424], [6.576, 6.59, 21.676], [-0.006, 10.494, 14.867], [3.07, 3.858, 21.474], [-0.426, 5.118, 23.053], [5.872, 10.462, 17.565], [-0.423, 9.109, 21.483], [1.322, 5.084, 19.621], [-0.363, 3.918, 19.364], [3.073, 5.119, 23.055], [4.826, 2.454, 21.962], [8.434, 2.676, 19.83], [4.856, 10.696, 19.794], [6.578, 10.372, 23.067], [8.51, 5.159, 19.573], [1.326, 2.454, 21.955], [6.519, 9.378, 19.337], [1.33, 9.08, 23.432], [8.326, 3.83, 23.427], [-0.428, 3.86, 21.47], [1.63, 6.605, 18.335], [6.227, 9.189, 15.741], [-0.463, 9.443, 19.35], [5.206, 5.504, 16.298], [6.575, 3.863, 21.476], [6.577, 1.34, 21.677], [8.329, 9.081, 23.44], [2.264, 6.303, 16.441], [4.846, 2.873, 19.828], [6.575, 5.12, 23.06], [6.793, 3.862, 19.402], [3.009, 9.592, 19.447], [8.221, 7.981, 19.867], [8.332, 1.023, 23.488], [8.194, 6.673, 18.293], [1.324, 2.656, 19.732], [3.49, 5.614, 18.705], [6.659, 8.015, 17.672], [0.056, 4.766, 15.209], [3.086, 9.112, 21.481], [8.24, 5.489, 16.385], [8.328, 7.708, 21.968], [1.068, 1.733, 13.017], [-0.289, 10.778, 17.484], [8.233, 10.494, 19.143], [4.882, 1.357, 18.299], [6.513, 2.498, 17.874], [3.862, 3.01, 17.492], [9.812, 9.423, 16.254], [7.355, 0.761, 12.482], [7.015, 1.776, 14.095], [4.677, 3.816, 15.962], [3.361, 4.107, 14.831], [8.277, 1.387, 17.416], [2.694, 8.286, 15.671], [3.086, 8.152, 18.052], [8.461, 1.76, 15.248], [6.804, 5.702, 14.863], [5.209, 5.816, 12.514], [-0.208, 5.613, 17.766], [6.018, 0.53, 14.806], [-0.17, 1.798, 14.381], [8.084, 9.827, 16.215], [3.173, 0.577, 17.915], [6.967, 7.701, 14.694]]}, "run_times": ["melt and quench of 2 cells with the learned potential PET-MAD, 64 runs (167 atoms): 2,274 to 6,223 s each on 4 vCPUs (AMD EPYC, Intel Xeon).", "r²SCAN relaxation, 128 runs (167 atoms): 106 to 886 s each on 16 vCPUs (AMD EPYC, Intel Xeon).", "HSE06 single point, 4 runs (167 atoms): 436 to 831 s each on 16 vCPUs (AMD EPYC, Intel Xeon)."]}